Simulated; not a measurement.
{"material": "amorphous SiO₂/largely crystalline HfO₂ with an oxide layer of 75% Ca and 25% La", "family": "dipole layers between amorphous silica and largely crystalline hafnia", "design": {"dopant": "La", "codopant": "Ca", "share": 75}, "added_cations_1e14_per_cm2": {"Ca": 5.44, "La": 1.81}, "method": "Learned potentials made this structure. NEP89 quenched the two films, and PET-MAD relaxed them, and then, with every mass set to 25 u, melted the middle of the stack at 5000 K, held it at 3200 K for 4.5 ps, cooled it to 1400 K in 9 ps and then to 100 K, and relaxed it. r²SCAN at 500 eV (PAW, Γ point, dipole correction) then relaxed it for up to 12 steps, towards 0.12 eV/Å. Atoms tagged 0 stayed where the potentials put them, and those tagged 2 moved as one body. The undoped stacks' and crystalline oxides' values were calculated beforehand in the DFT code, with the same PAW files. A threshold shift is the vacuum step of a blank, which is the same stack with a layer of HfO₂, less this stack's.", "check_against_measurements": "This method missed its check: for six elements, differences between mean shifts were 0.32 V off, where 0.25 was allowed and predicting no change gives 0.44. That supports a large change's direction, and not its size. The other quantities are unchecked. No measured shift was compared for Ca.", "limits": "There is no silicon channel, gate metal or fixed charge, and the layer was put at the interface by hand. The potentials have no explicit long-range electrostatics. PET-MAD's energies favour large dipoles more than r²SCAN's do, so it probably exaggerates differences between layers. The slab's free faces can set its gap. The melt's height is fixed by an assumed volume for each oxide, which the added thickness mostly repeats.", "note": "This is one small glass. Its step scatters from glass to glass by 0.6 to 1.2 V, depending on the layer, so only the mean of many is a prediction. A state's shares are as the DFT code divides it among the atoms, and another division would give other shares.", "zero_of_the_shifts": "The blank only adds HfO₂ to HfO₂, which should shift nothing, yet its vacuum step lies 0.26 ± 0.05 V from that of the stack with no layer, for an unknown cause. So the zero of these shifts is unsure by about that much, and those from the blank were mostly more negative than the measured ones.", "threshold_shift_of_all_cells_V": {"mean": -0.811, "standard_error": 0.077, "cells": 128, "mean_from_the_stack_with_no_layer": -0.547}, "r2SCAN": {"vacuum_step_hafnia_less_silica_eV": -0.916, "slab_gap_eV": 3.446, "highest_filled_state_shares": {"O": 0.94, "Si": 0.01, "Hf": 0.04, "Ca": 0.0, "La": 0.01}, "lowest_empty_state_shares": {"O": 0.44, "Si": 0.01, "Hf": 0.53, "Ca": 0.0, "La": 0.02}, "threshold_shift_V": -0.711, "largest_force_left_eV_per_angstrom": 0.112, "dopants": {"Ca": {"effective_coordination_number": 5.01, "oxygen_bond_angstrom": 2.325, "share_of_its_oxygens_on_Si": 0.81, "share_of_its_oxygens_on_Hf": 0.31}, "La": {"effective_coordination_number": 5.46, "oxygen_bond_angstrom": 2.403, "share_of_its_oxygens_on_Si": 0.45, "share_of_its_oxygens_on_Hf": 0.55}}, "Si_O_Si_bridges": 40, "oxygens_on_one_Si": 15, "O_O_bonds": 0}, "structure_from_the_learned_potentials": {"cell_angstrom": [10.5, 10.5, 29.0], "elements": "O O O Si O Si Si Si O O O O O O Si O Si Si O O O O O O Si O Si O O Si Si Si O Si O O O Si Si O O O O O O O O Si O O O Si O Si O O O O O O Si O Si O Si O Si O Si O Si O O O O O O O Hf O O O O O O Hf Hf Hf O Hf O Hf O O Hf O O O O O O O O O O Hf O O Hf O O O O Hf O Hf Hf O O O O Hf O Hf O O Hf O O O Hf Hf O O Hf Hf Hf Hf O Hf Hf O O Hf O Ca O Ca Ca O Ca O O La La O Ca Ca O O O", "tags": "10100011111111100111100011000101010111110011101110101110000000100111000011211211212212221111122212121121122211221111222221211221111121222221222111111111111111111", "positions_angstrom": [[7.148, 9.611, 14.892], [4.009, 0.845, 5.991], [4.915, 8.585, 12.074], [4.506, 9.771, 6.106], [3.148, 3.468, 6.458], [2.521, 4.906, 7.055], [2.457, 6.189, 9.622], [9.084, 2.928, 9.486], [3.531, 0.507, 13.25], [4.745, 5.099, 13.446], [1.006, 3.307, 12.597], [8.946, 9.338, 12.866], [3.545, 6.692, 10.808], [8.404, 1.254, 13.84], [3.952, 1.691, 14.417], [4.399, 2.02, 8.351], [7.486, 9.611, 6.297], [4.042, 2.05, 9.972], [3.728, 0.557, 10.579], [5.079, 2.861, 10.854], [6.636, 10.49, 12.44], [7.993, 0.663, 6.156], [10.472, 0.589, 6.54], [8.596, 8.468, 5.883], [6.163, 9.357, 11.432], [7.348, 8.195, 11.189], [9.773, 7.464, 6.439], [3.448, 8.718, 5.395], [9.188, 4.302, 8.568], [1.17, 3.257, 14.311], [3.411, 1.947, 7.054], [8.994, 8.091, 11.864], [0.634, 7.739, 5.549], [1.202, 2.44, 11.224], [2.069, 1.305, 7.712], [2.447, 9.077, 11.643], [3.131, 7.37, 13.466], [7.843, 10.301, 13.627], [3.432, 7.833, 11.994], [8.154, 3.278, 10.691], [2.666, 6.396, 6.347], [0.243, 10.16, 8.936], [10.016, 8.307, 10.624], [1.471, 5.26, 10.426], [6.583, 6.971, 14.005], [9.349, 5.873, 6.366], [5.927, 9.927, 9.967], [2.773, 0.147, 11.822], [1.752, 7.634, 9.291], [8.902, 1.745, 8.434], [8.114, 6.314, 9.648], [9.834, 4.478, 7.08], [2.597, 2.794, 10.42], [6.228, 5.681, 13.144], [0.053, 2.711, 10.169], [1.863, 9.152, 7.235], [10.144, 7.732, 8.016], [6.03, 9.548, 5.524], [9.42, 3.087, 6.274], [0.948, 4.583, 7.229], [9.185, 1.55, 6.834], [3.348, 5.159, 8.412], [6.756, 6.754, 10.195], [7.209, 9.273, 7.86], [2.166, 7.961, 6.12], [5.37, 2.352, 14.057], [0.332, 8.499, 9.244], [9.259, 6.684, 12.529], [1.078, 0.036, 7.596], [4.611, 9.432, 7.704], [5.838, 8.989, 8.658], [5.655, 7.423, 9.047], [0.239, 2.339, 15.214], [3.16, 9.549, 17.811], [1.648, 4.289, 23.553], [0.58, 9.5, 17.79], [5.656, 7.842, 19.949], [4.087, 0.78, 23.603], [7.082, 2.604, 19.44], [0.158, 6.024, 17.991], [1.683, 2.542, 21.596], [0.655, 0.855, 19.94], [1.647, 0.789, 23.549], [6.9, 7.784, 23.554], [5.538, 2.458, 18.193], [5.524, 4.283, 22.08], [0.276, 4.286, 22.077], [8.193, 6.032, 23.177], [1.079, 4.831, 14.712], [4.367, 4.226, 18.235], [2.877, 7.712, 19.55], [1.727, 6.0, 19.366], [8.304, 4.537, 16.377], [4.09, 4.282, 23.604], [5.524, 0.781, 22.081], [9.337, 0.785, 23.605], [0.458, 4.029, 19.648], [1.685, 9.534, 21.595], [5.656, 9.525, 17.918], [9.34, 4.284, 23.603], [8.121, 7.548, 19.154], [0.419, 7.825, 19.914], [9.656, 2.537, 21.787], [7.178, 1.911, 16.212], [8.458, 9.79, 18.093], [8.191, 9.532, 23.179], [9.661, 9.537, 21.79], [4.408, 2.532, 21.79], [7.017, 9.438, 19.38], [8.171, 4.595, 19.394], [6.934, 6.035, 21.594], [9.659, 6.034, 21.784], [4.961, 4.264, 16.23], [6.621, 3.528, 15.427], [5.661, 6.128, 17.981], [9.493, 4.279, 18.035], [8.19, 2.534, 23.18], [4.409, 9.531, 21.787], [6.936, 9.528, 21.596], [6.899, 4.286, 23.55], [1.649, 7.783, 23.547], [4.244, 0.789, 17.822], [1.685, 6.031, 21.591], [9.777, 8.053, 18.007], [9.162, 7.535, 16.214], [4.41, 6.032, 21.787], [0.273, 0.788, 22.08], [6.345, 0.777, 19.95], [2.982, 4.31, 19.758], [5.727, 4.266, 19.931], [1.777, 9.587, 19.38], [1.932, 2.455, 19.55], [9.341, 7.782, 23.6], [4.08, 0.77, 15.746], [0.276, 7.783, 22.075], [5.528, 7.781, 22.08], [2.94, 6.031, 23.176], [2.939, 2.534, 23.178], [4.089, 7.781, 23.604], [6.836, 6.109, 19.545], [2.941, 9.53, 23.178], [6.933, 2.532, 21.597], [6.896, 0.783, 23.55], [4.29, 7.834, 18.093], [4.48, 7.698, 16.08], [9.429, 5.871, 14.722], [2.789, 2.834, 14.394], [6.955, 7.717, 16.08], [9.723, 5.282, 10.799], [1.353, 0.902, 11.719], [4.774, 9.214, 14.524], [7.26, 4.448, 13.589], [8.806, 2.365, 18.356], [3.329, 5.779, 15.229], [9.109, 0.906, 16.328], [6.142, 5.912, 11.455], [6.873, 2.465, 12.254], [3.632, 4.452, 11.684], [3.058, 5.896, 17.728], [3.004, 2.602, 17.789], [3.204, 0.786, 19.598]]}, "structure_after_r2SCAN": {"cell_angstrom": [10.5, 10.5, 29.0], "elements": "O O O Si O Si Si Si O O O O O O Si O Si Si O O O O O O Si O Si O O Si Si Si O Si O O O Si Si O O O O O O O O Si O O O Si O Si O O O O O O Si O Si O Si O Si O Si O Si O O O O O O O Hf O O O O O O Hf Hf Hf O Hf O Hf O O Hf O O O O O O O O O O Hf O O Hf O O O O Hf O Hf Hf O O O O Hf O Hf O O Hf O O O Hf Hf O O Hf Hf Hf Hf O Hf Hf O O Hf O Ca O Ca Ca O Ca O O La La O Ca Ca O O O", "tags": "10100011111111100111100011000101010111110011101110101110000000100111000011211211212212221111122212121121122211221111222221211221111121222221222111111111111111111", "positions_angstrom": [[6.807, 9.646, 14.693], [4.009, 0.845, 5.991], [4.912, 8.634, 12.098], [4.506, 9.771, 6.106], [3.148, 3.468, 6.458], [2.521, 4.906, 7.055], [2.454, 6.212, 9.627], [9.227, 2.914, 9.462], [3.44, 0.638, 13.165], [4.798, 5.356, 13.367], [0.789, 3.371, 12.47], [8.872, 9.192, 12.937], [3.551, 6.767, 10.786], [8.502, 1.112, 13.814], [3.861, 1.879, 14.269], [4.399, 2.02, 8.351], [7.486, 9.611, 6.297], [4.144, 2.056, 9.968], [3.743, 0.584, 10.519], [5.311, 2.798, 10.736], [6.748, 10.542, 12.269], [7.993, 0.663, 6.156], [10.472, 0.589, 6.54], [8.596, 8.468, 5.883], [6.157, 9.36, 11.401], [7.325, 8.175, 11.143], [9.773, 7.464, 6.439], [3.448, 8.718, 5.395], [9.188, 4.302, 8.568], [1.057, 3.427, 14.145], [3.411, 1.947, 7.054], [8.97, 8.055, 11.825], [0.634, 7.739, 5.549], [1.274, 2.57, 11.136], [2.069, 1.305, 7.712], [2.438, 9.162, 11.523], [3.0, 7.557, 13.422], [7.774, 10.237, 13.578], [3.404, 7.929, 11.952], [8.428, 3.224, 10.771], [2.666, 6.396, 6.347], [0.243, 10.16, 8.936], [9.993, 8.383, 10.62], [1.503, 5.252, 10.416], [6.956, 6.881, 13.907], [9.349, 5.873, 6.366], [5.894, 9.928, 9.945], [2.732, 0.231, 11.728], [1.733, 7.638, 9.283], [8.902, 1.745, 8.434], [8.175, 6.344, 9.588], [9.834, 4.478, 7.08], [2.785, 2.896, 10.54], [6.348, 5.692, 13.068], [0.286, 2.753, 9.897], [1.863, 9.152, 7.235], [10.144, 7.732, 8.016], [6.03, 9.548, 5.524], [9.42, 3.087, 6.274], [0.948, 4.583, 7.229], [9.185, 1.55, 6.834], [3.348, 5.159, 8.412], [6.807, 6.764, 10.135], [7.209, 9.273, 7.86], [2.166, 7.961, 6.12], [5.281, 2.503, 13.867], [0.319, 8.509, 9.245], [9.287, 6.625, 12.392], [1.078, 0.036, 7.596], [4.611, 9.432, 7.704], [5.838, 8.989, 8.658], [5.655, 7.423, 9.047], [0.21, 2.537, 15.162], [3.172, 9.744, 17.616], [1.562, 4.446, 23.29], [0.561, 9.638, 17.505], [5.566, 7.983, 19.699], [4.001, 0.937, 23.34], [7.026, 2.775, 19.192], [0.055, 6.176, 17.757], [1.598, 2.699, 21.334], [0.584, 1.013, 19.663], [1.561, 0.946, 23.287], [6.814, 7.94, 23.291], [5.583, 2.723, 17.846], [5.439, 4.44, 21.817], [0.191, 4.442, 21.815], [8.107, 6.189, 22.915], [0.932, 4.997, 14.517], [4.288, 4.409, 18.017], [2.784, 7.871, 19.311], [1.63, 6.154, 19.124], [8.153, 4.687, 16.247], [4.004, 4.439, 23.341], [5.439, 0.938, 21.818], [9.252, 0.942, 23.343], [0.382, 4.203, 19.43], [1.6, 9.69, 21.333], [5.662, 9.578, 17.609], [9.255, 4.441, 23.341], [8.01, 7.695, 18.861], [0.334, 7.992, 19.66], [9.57, 2.694, 21.525], [7.169, 1.964, 15.971], [8.465, 9.995, 17.992], [8.105, 9.688, 22.916], [9.575, 9.694, 21.527], [4.322, 2.688, 21.528], [6.939, 9.586, 19.128], [8.088, 4.741, 19.172], [6.849, 6.191, 21.332], [9.573, 6.191, 21.522], [4.794, 4.389, 16.012], [6.513, 3.605, 15.342], [5.57, 6.245, 17.754], [9.42, 4.428, 17.825], [8.104, 2.691, 22.918], [4.324, 9.688, 21.525], [6.85, 9.685, 21.334], [6.814, 4.443, 23.288], [1.563, 7.939, 23.284], [4.285, 0.978, 17.72], [1.6, 6.187, 21.329], [9.706, 8.229, 17.786], [9.054, 7.775, 16.012], [4.324, 6.188, 21.525], [0.188, 0.944, 21.818], [6.1, 0.934, 19.596], [2.898, 4.474, 19.536], [5.647, 4.413, 19.694], [1.723, 9.756, 19.12], [1.861, 2.614, 19.312], [9.255, 7.939, 23.337], [3.988, 1.018, 15.639], [0.191, 7.94, 21.813], [5.442, 7.938, 21.818], [2.855, 6.188, 22.913], [2.854, 2.69, 22.916], [4.004, 7.938, 23.341], [6.757, 6.254, 19.303], [2.855, 9.687, 22.915], [6.847, 2.689, 21.335], [6.811, 0.939, 23.288], [4.215, 7.968, 17.882], [4.394, 7.752, 15.89], [9.248, 6.03, 14.584], [2.693, 3.025, 14.18], [6.823, 7.78, 15.928], [9.788, 5.244, 10.773], [1.338, 1.009, 11.587], [4.462, 9.441, 14.561], [7.241, 4.36, 13.48], [8.762, 2.518, 18.159], [3.17, 5.875, 15.044], [9.171, 1.027, 16.181], [6.208, 5.857, 11.362], [7.036, 2.4, 12.229], [4.094, 4.552, 11.47], [2.954, 6.044, 17.514], [3.003, 2.729, 17.614], [3.155, 0.958, 19.42]]}, "run_times": ["melt and quench of 2 cells with the learned potential PET-MAD, 64 runs (161 atoms): 1,942 to 5,912 s each on 4 vCPUs (AMD EPYC, Intel Xeon).", "r²SCAN relaxation, 128 runs (161 atoms): 113 to 760 s each on 16 vCPUs (AMD EPYC, Intel Xeon).", "HSE06 single point, 4 runs (161 atoms): 579 to 783 s each on 16 vCPUs (AMD EPYC, Intel Xeon)."]}